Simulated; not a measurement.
{"formula": "Sr2CaRhO6", "space_group": "P2_1/c", "property": "lattice thermal conductivity", "of": {"temperature_K": 600}, "method": {"name": "the phonons' Boltzmann equation with three-phonon, four-phonon and isotope scattering but none by spins, and wave-like tunnelling between branches, on forces from r²SCAN", "program": "The DFT code, phono3py 4.13 and FourPhonon 1.3, with our own scripts for the force constants", "known_error": "In our test of r²SCAN near 300 K on 7 crystals with such strongly damped phonons, it was typically a factor of 1.4 from the measured value, and mostly too low. None of those was a metal or a magnet, or held hydrogen."}, "notes": ["The crystal is taken as perfectly ordered, and any mixing of its elements on one kind of site, as in a solid solution, would usually lower the conductivity, and greatly if their masses differ widely.", "The conductivity is a mean over directions, for the perfect lattice as it is at 0 K, whether or not that survives to this temperature.", "The force constants were fitted to the forces in 70 randomly displaced supercells, with Born charges found by perturbation theory with PBEsol+U, on the crystal as relaxed in that, with a U of 3.5 eV on Rh.", "The forces are those of the antiferromagnetic state that was calculated, at 0 K. Heat that the spins carry is left out, and so is their scattering of phonons. That scattering would lower the lattice's part, above all where the spins are disordered. In our test at 300 K, MnF₂, MnO and MnTe, and NiO and Fe₂O₃ with a U, came out at 0.7 to 1.4 times their measured conductivities, but Cr₂O₃ at 3.4 times.", "The strongest bonds set the cubic forces' share, which says little of a loosely held atom.", "The carriers' medians are weighted by the heat that each mode carries, and that of the free path needn't be the product of the other two. These medians follow whichever modes still carry the heat, so more scattering can raise them.", "Branches are counted from the lowest at each wavevector.", "The phonons' mesh has 315 wavevectors, and a listed mode's share of the heat is that of all its equivalent wavevectors together. The modes nearest Γ also stand for the longer waves that the mesh misses, so their shares, and those of the lowest frequencies, depend on the mesh. The four-phonon rates are sampled at random, so the lifetime and share of a mode that is scattered mostly that way can be far off.", "Tunnelling between branches is in the conductivity, and is left out of the shares of the heat and of the medians.", "An element's sites are numbered in the order in which the structure lists them.", "The heat capacity and the diffusivity too are the vibrations' alone.", "Wavevectors q are in the reciprocal axes of the conventional cell.", "The remaining notes are on the crystal's structure and ground state.", "r²SCAN can choose the wrong magnetic order, or give one to a crystal that really has none."], "caution": "Some of these results are doubtful; see the notes after them.", "values": {"conductivity_W_per_m_K": 1.4, "conductivity_by_axis_W_per_m_K": {"a": 1.4, "b": 1.4, "c": 1.6}, "isotopically_pure_conductivity_W_per_m_K": 1.4, "conductivity_in_100_nm_grains_W_per_m_K": 1.3, "conductivity_by_axis_within_one_100_nm_grain_W_per_m_K": {"a": 1.3, "b": 1.2, "c": 1.4}, "frequency_below_which_heat_is_carried_in_100_nm_grains_cm-1": {"50%": 60, "90%": 284}, "percent_of_heat_by_the_lowest_three_branches_in_100_nm_grains": 69, "lattice_thermal_diffusivity_mm2_per_s": 0.5, "isochoric_heat_capacity_MJ_per_m3_K": 2.86, "heat_carriers": {"median_free_path_nm": 12, "median_speed_km_per_s": 2.9, "median_lifetime_ps": 3.3, "percent_of_heat_capacity_that_carries_half_the_heat": 0.37}, "frequency_below_which_heat_is_carried_cm-1": {"50%": 53, "90%": 246}, "percent_of_heat_by_frequency_cm-1": {"0 to 100": 78, "100 to 200": 11, "200 to 300": 3, "300 to 400": 2, "400 to 500": 1, "500 to 600": 3, "over 600": 2}, "percent_of_heat_by_branch": {"1": 22, "2": 24, "3": 26, "4": 2, "5": 2, "6": 1, "7 to 60": 22}, "modes_that_carry_the_most_heat": [{"branch": 3, "at": "q = (1/9, 0, −1/5)", "equivalent_wavevectors": 2, "frequency_cm-1": 45, "speed_km_per_s": 5.9, "lifetime_ps": 7.3, "percent_of_heat": 4.5}, {"branch": 3, "at": "q = (0, 0, 1/5)", "equivalent_wavevectors": 2, "frequency_cm-1": 53, "speed_km_per_s": 6.0, "lifetime_ps": 5.8, "percent_of_heat": 3.9}, {"branch": 3, "at": "q = (1/9, 0, 0)", "equivalent_wavevectors": 2, "frequency_cm-1": 46, "speed_km_per_s": 5.6, "lifetime_ps": 6.3, "percent_of_heat": 3.6}, {"branch": 3, "at": "q = (1/9, 1/7, −1/5)", "equivalent_wavevectors": 4, "frequency_cm-1": 66, "speed_km_per_s": 5.1, "lifetime_ps": 3.4, "percent_of_heat": 3.0}, {"branch": 3, "at": "q = (0, 1/7, 1/5)", "equivalent_wavevectors": 4, "frequency_cm-1": 69, "speed_km_per_s": 5.2, "lifetime_ps": 3.3, "percent_of_heat": 3.0}, {"branch": 1, "at": "q = (0, 1/7, 0)", "equivalent_wavevectors": 2, "frequency_cm-1": 27, "speed_km_per_s": 3.3, "lifetime_ps": 11, "percent_of_heat": 2.6}, {"branch": 3, "at": "q = (0, 1/7, 0)", "equivalent_wavevectors": 2, "frequency_cm-1": 46, "speed_km_per_s": 5.1, "lifetime_ps": 4.3, "percent_of_heat": 2.5}, {"branch": 2, "at": "q = (0, 1/7, 0)", "equivalent_wavevectors": 2, "frequency_cm-1": 30, "speed_km_per_s": 3.5, "lifetime_ps": 8.9, "percent_of_heat": 2.4}], "heat_capacity_weighted_anharmonic_linewidth_percent_of_frequency": 7.5, "cubic_forces_at_classical_thermal_displacements_percent_of_harmonic": 23, "four_phonon_percent_of_heat_carrying_phonons_scattering": 16, "tunnelling_percent_of_conductivity": 37}, "structure": {"cell": {"a": 5.735, "b": 5.843, "c": 9.931, "beta": 124.85}, "sites": [["Sr", "4e", 0.26, 0.045, 0.75], ["Ca", "2a", 0, 0, 0], ["Rh", "2d", 0.5, 0, 0.5], ["O", "4e", 0.1938, 0.0223, 0.2718], ["O", "4e", 0.2701, 0.6895, 0.0391], ["O", "4e", 0.3582, 0.2306, 0.0441]], "relaxed_in": "r²SCAN", "starting_structure": "a calculated one from the Alexandria database"}, "ground_state": {"method": "r²SCAN", "program": "dft", "energy_above_hull_meV_per_atom": 0, "magnetic_order": "antiferromagnetic"}, "notes_on_the_results": {"notes": ["The conductivity would be 13% higher without four-phonon scattering, and unchanged in the relaxation-time approximation.", "Our own correction for the longest sound waves, which phono3py's mesh samples poorly, gives 12% of the conductivity.", "The grains' walls are taken to scatter every phonon. The conductivity in grains includes 0.53 W/(m K) of tunnelling, which was calculated again with the walls' scattering added to the modes' widths. The values by axis within one grain include tunnelling.", "Tunnelling isn't calculated again for the mean values without four-phonon scattering and with one isotope of each element, but is held at 0.53 W/(m K).", "By the fitted force constants, the lowest optical mode at Γ is 82 cm⁻¹, with 70% of its kinetic energy on Sr, 14% on O and 13% on Rh; and the lowest mode of the waves that double the cell, at q = (1/2, 0, 0), is 55 cm⁻¹, with 51% of its kinetic energy on Sr and 40% on O (22% on O1). A mode can be low because its atoms are heavy, so these shares needn't show which atom is held most loosely.", "At 600 K its phonons are strongly damped. Heat then also shifts their frequencies, which is left out, and can change the value by a third or more.", "A separate calculation of its harmonic spectrum, by frozen waves, found no imaginary mode at its own wavevectors.", "The remaining notes are on the crystal's structure and ground state.", "Without a U, the gap in r²SCAN of a compound with moments on an open d shell can be several times too narrow.", "The ground state leaves out spin–orbit coupling, which is strong on Rh, and can change or remove the moments, and with them the order and any gap."]}, "run_times": {"this_property": ["Drawing of randomly displaced supercells: 2 s on 4 vCPUs (AMD EPYC).", "r²SCAN single point, 74 runs (spin-polarised): from 20 s (60 atoms, 2×2×2 k-mesh) to 3.1 min (100 atoms, 12 k-points) on 16 vCPUs (Intel Xeon), summing to 66 min.", "PBEsol+U single point, 12 runs (20 atoms, spin-polarised): from 16 s (24 k-points, light settings) to 30 s (36 k-points) on 4 vCPUs (Intel Xeon), summing to 4.7 min.", "PBEsol+U single point, 2 runs (20 atoms, spin-polarised): 24 s (150 k-points) and 36 s (192 k-points) on 16 vCPUs (Intel Xeon).", "PBEsol+U search for the lowest filling of the orbitals, 2 runs (20 atoms, spin-polarised, light settings): 13 s (8 k-points) and 18 s (12 k-points) on 4 vCPUs (Intel Xeon).", "PBEsol+U relaxation (20 atoms, 72 k-points, spin-polarised, 5 steps): 28 s on 16 vCPUs (Intel Xeon).", "PBEsol+U single point with band energies, 3 runs (20 atoms, 150 k-points, spin-polarised): from 25 s (bands at 15 k-points) to 51 s (bands at 261 k-points) on 16 vCPUs (Intel Xeon), summing to 1.7 min.", "PBEsol+U DFPT permittivity and Born charges with their ground state (20 atoms, 150 k-points, further k-points of its own for the field's response, spin-polarised): 15 min on 16 vCPUs (Intel Xeon).", "phono3py and FourPhonon, phonon Boltzmann transport with three-phonon scattering and randomly sampled four-phonon processes, after a fit of force constants to given forces (20 atoms, 315 three-phonon q-points): 4.6 min on 16 vCPUs (Intel Xeon).", "Together these used 24 vCPU-hours."]}}